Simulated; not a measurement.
{"formula": "CaLa3Mn4O12", "space_group": "Pm", "property": "plasma frequency and Fermi velocity", "method": {"name": "r²SCAN+U (U = 1.7 eV on Mn)", "program": "The DFT code and BoltzTraP2 26.3.1", "known_error": "In our tests on 28 metals, its plasma frequencies missed the measured ones by 13% in the median and were mostly too high, most of all in the magnets Fe and FeSn, at 1.7 and 2.6 times the measured."}, "notes": ["BoltzTraP2 interpolated the bands from 256 irreducible k-points. The sums over the Fermi surface are at 300 K, without spin–orbit coupling. The plasma frequency is Drude's, unscreened. All electrons are taken to have one mean free path λ, which isn't calculated. Correlations that make electrons heavier are left out.", "These figures depend on the U, and this method can leave a real Mott insulator metallic.", "These are the figures of the magnetic order that is given, and can change much with that order.", "The remaining notes are on the crystal's structure and ground state.", "r²SCAN+U can choose the wrong magnetic order, or give one to a crystal that really has none."], "caution": "The crystal's structure or ground state is in some doubt; see the notes after the results.", "values": {"plasma_frequency_eV": 3.06, "rms_fermi_velocity_1e5_m_per_s": 6.95, "resistivity_times_mean_free_path_1e-16_ohm_m2": 37.1, "lowest_plasma_frequency_eV": 2.99, "highest_plasma_frequency_eV": 3.13, "resistivity_times_mean_free_path_along_best_axis_1e-16_ohm_m2": 35.9, "resistivity_times_mean_free_path_along_worst_axis_1e-16_ohm_m2": 38.5, "spin_polarisation_of_current_percent": 100}, "structure": {"cell": {"a": 5.491, "b": 7.761, "c": 5.483, "beta": 89.89}, "sites": [["Ca", "1a", -0.0019, 0, -0.0123], ["La", "1a", 0.4842, 0, 0.4804], ["La", "1b", 0.4931, 0.5, 0.4339], ["La", "1b", 0.9851, 0.5, 0.9352], ["Mn", "2c", 0.4895, 0.2459, 0.9568], ["Mn", "2c", 0.9891, 0.2464, 0.457], ["O", "1a", 0.564, 0, 0.9517], ["O", "1a", 0.9252, 0, 0.434], ["O", "1b", 0.0503, 0.5, 0.4701], ["O", "1b", 0.4261, 0.5, 0.9573], ["O", "2c", 0.2122, 0.211, 0.7352], ["O", "2c", 0.2677, 0.2208, 0.2354], ["O", "2c", 0.7114, 0.2829, 0.6787], ["O", "2c", 0.7615, 0.2891, 0.183]], "relaxed_in": "r²SCAN+U (U = 1.7 eV on Mn)", "starting_structure": "a calculated one from the Alexandria database"}, "ground_state": {"method": "r²SCAN+U", "program": "dft", "energy_above_hull_meV_per_atom": 0, "magnetic_order": "ferromagnetic", "kind_of_order_is_decided_in_this_method": false}, "notes_on_the_results": {"notes": ["The plasma frequency is 3.13 eV at 18° from the normal to the ab plane, 3.06 at 18° from a and 2.99 along b, with a root mean square of 3.06.", "The resistivity times λ is 35.9 × 10⁻¹⁶ Ω m² at 22° from the normal to the ab plane, 36.9 at 22° from a and 38.5 along b, with a harmonic mean of 37.1.", "The mean plasma frequency is 3.06 eV for the majority spin and 0.00 eV for the minority spin, which add in squares. In these sums the two spins have 0.09 and 0.00 states per eV and atom. With one relaxation time, the current's spin polarisation is 100%, in favour of the majority spin.", "The remaining notes are on the crystal's structure and ground state.", "The ground state's Fermi level lies about 1.4 eV above a gap of about 0.3 eV, with 3 electrons between them for every 20 atoms.", "The crystal comes out as a metal with its U, which suits insulators: a U favours moments, and an order of charges or orbitals that would open a gap can be missed."]}, "run_times": {"this_property": ["r²SCAN+U single point with band energies, 3 runs (20 atoms, 392 k-points, spin-polarised): from 63 s (bands at 96 k-points) to 2.9 min (bands at 320 k-points) on 16 vCPUs (AMD EPYC), summing to 6.3 min.", "BoltzTraP2, band interpolation and Boltzmann transport, 2 runs (20 atoms, 5 bands): 4 s (96 irreducible k-points) and 5 s (256 irreducible k-points) on 4 vCPUs (AMD EPYC).", "Together these used 1.7 vCPU-hours."]}}